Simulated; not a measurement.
{"formula": "Na2LiHgBr5", "space_group": "Cmc2_1", "property": "relaxed structure and formation energy", "method": {"name": "r²SCAN+rVV10", "program": "dft"}, "notes": ["The values with spin–orbit coupling rest on a further run, with no atom moved. All the others leave it out.", "The hull is built from a list of measured and predicted phases of these elements, in the same method. Most of those were relaxed by a learned potential and then loosely by DFT, which in a few left the potential's cell as it was.", "A label such as Na1 counts that element's sites, in the structure's order.", "The formation energy is relative to bcc Na, bcc Li, solid Hg and solid Br₂.", "Our list of phases has no other structure of this formula, so none was compared.", "The gap of a halide in r²SCAN+rVV10 is typically 25 to 35% too narrow, by our tests."], "caution": "Some of these results are doubtful; see the notes after them.", "values": {"formation_energy_eV_per_atom": -1.321, "energy_above_hull_meV_per_atom": 46, "cohesive_energy_eV_per_atom": 2.66, "band_gap_eV": 2.06, "gap_is_direct": false, "least_direct_gap_eV": 2.28, "density_g_per_cm3": 4.53, "volume_Å3_per_atom": 26.61, "magnetic_order": "none", "formation_energy_with_spin_orbit_eV_per_atom": -1.316, "band_gap_with_spin_orbit_eV": 2.02, "least_direct_gap_with_spin_orbit_eV": 2.24, "dimensions_of_bonding": 3, "is_polar": true, "nearest_neighbours_Å": {"Li–Br": 2.45, "Hg–Br": 2.71, "Na–Br": 2.97}, "neighbours": {"Na1": "6 Br at 2.97 to 3.12 Å [NaBr₆ octahedron, angles 77 to 119°]", "Na2": "7 Br at 3.01 to 3.33 Å [1 more Br at 3.99 Å]", "Li": "5 Br (4 at 2.45 to 2.57 and 1 at 3.32 Å) [distorted LiBr₅ trigonal bipyramid]", "Hg": "6 Br at 2.71 to 2.87 Å [HgBr₆ octahedron, angles 86 to 93°]", "Br1": "2 Li at 2.51 Å (110° apart), 1 Hg at 2.76 Å and 1 Na at 3.04 Å", "Br2": "2 Hg at 2.85 Å and 3 Na (1 at 3.12 and 2 at 3.33 Å)", "Br3": "1 Li at 2.57 Å, 2 Hg at 2.87 Å and 1 Na at 3.03 Å", "Br4": "1 Hg at 2.71 Å, 4 Na (2 at 3.01 and 2 at 3.26 Å) and 1 Li at 3.32 Å", "Br5": "1 Li at 2.45 Å and 4 Na (2 at 2.97 and 2 at 3.01 Å)"}, "shortest_distances_of_other_pairs_Å": {"Li–Hg": 3.69}, "lowest_mixture_of_other_formulas": [{"formula": "NaBr", "space_group": "Fm-3m", "share_of_atoms": 0.444, "formation_energy_eV_per_atom": -1.8, "structure_is_from": "the Materials Project"}, {"formula": "HgBr2", "space_group": "Cmc2_1", "share_of_atoms": 0.333, "formation_energy_eV_per_atom": -0.542, "structure_is_from": "the Materials Project"}, {"formula": "LiBr", "space_group": "Fm-3m", "share_of_atoms": 0.222, "formation_energy_eV_per_atom": -1.736, "structure_is_from": "the Materials Project"}], "energy_above_that_mixture_meV_per_atom": 46}, "structure": {"cell": {"a": 4.099, "b": 17.159, "c": 13.619}, "sites": [["Na", "4a", 0, 0.0881, 0], ["Na", "4a", 0, 0.1249, 0.3421], ["Li", "4a", 0, 0.4383, 0.2289], ["Hg", "4a", 0, 0.2207, 0.6262], ["Br", "4a", 0, 0.06, 0.6231], ["Br", "4a", 0, 0.2695, 0.9811], ["Br", "4a", 0, 0.2925, 0.273], ["Br", "4a", 0, 0.377, 0.6561], ["Br", "4a", 0, 0.502, 0.3903]], "relaxed_in": "r²SCAN+rVV10", "before_relaxation": {"source": "a calculated one from the Alexandria database", "space_group": "Cmc2_1", "cell": {"a": 4.2, "b": 17.641, "c": 14.585}, "sites": [["Na", "4a", 0, 0.0679, 0], ["Na", "4a", 0, 0.0935, 0.2878], ["Li", "4a", 0, 0.4077, 0.2286], ["Hg", "4a", 0, 0.2418, 0.6139], ["Br", "4a", 0, 0.0817, 0.6284], ["Br", "4a", 0, 0.2448, 0.9859], ["Br", "4a", 0, 0.2632, 0.2577], ["Br", "4a", 0, 0.4015, 0.6408], ["Br", "4a", 0, 0.4912, 0.3718]]}}, "notes_on_the_results": {"notes": ["DFT reaches this structure both by itself and after a learned potential has taken the relaxation's first steps. No distortion of lower symmetry was looked for, except any that an order of spins or orbitals brings, so the crystal may be unstable against one.", "The crystal's relaxation moved far from the starting structure.", "Through its 6 Br, Na1 shares edges with 4 Na, 2 Li and 2 Hg, and corners with 6 Na (Na–Br–Na 126 to 168°), 2 Li and 1 Hg. Through its 7 Br, Na2 shares faces with 2 Na, edges with 2 Na, 2 Li and 3 Hg, and corners with 6 Na, 1 Li and 2 Hg. Through its 5 Br, Li shares edges with 4 Na and 2 Hg, and corners with 3 Na, 2 Li (Li–Br–Li 110°) and 1 Hg. Through its 6 Br, Hg shares edges with 5 Na, 2 Li and 2 Hg, and corners with 3 Na and 1 Li.", "No moments survive from a start with parallel spins.", "The band gap is indirect, from the zone-boundary point k = (0, 1, 0) to Γ. The least direct gap lies at Γ. Here k is in the reciprocal axes of the conventional cell."], "on_the_method": {"known_error": "On compounds with a large volume per atom in our tests, it missed measured formation enthalpies by 0.06 eV per atom and volumes by 1.7% on average. Its competing phases and elements may have used any of our builds. Put on one zero, their energies agreed within 0.13 meV per atom in nine of ten, but about one magnetic run in fifty ended in another state."}}, "run_times": {"relaxation_and_ground_state": ["The learned potential PET-MAD, first guess at the structure, which DFT may not use (18 atoms): 11 s on 4 vCPUs (AMD EPYC).", "r²SCAN+rVV10 single point, 3 runs (18 atoms, 20 k-points): from 15 s to 32 s (spin-polarised) on 4 vCPUs (Intel Xeon), summing to 76 s.", "r²SCAN+rVV10 single point (18 atoms, 96 k-points): 15 s on 16 vCPUs (Intel Xeon).", "r²SCAN+rVV10 relaxation, 3 runs (18 atoms): from 8 s (20 k-points, 2 steps) to 22 s (20 k-points, 7 steps) on 16 vCPUs (Intel Xeon), summing to 51 s.", "r²SCAN+rVV10 single point with band energies, 2 runs (18 atoms, 24 k-points): 13 s (bands at 21 k-points) and 19 s (bands at 66 k-points) on 16 vCPUs (Intel Xeon).", "r²SCAN+rVV10+SOC single point with band energies (18 atoms, 20 k-points, bands at 11 k-points): 24 s on 16 vCPUs (Intel Xeon).", "Together these used 38 vCPU-minutes."]}}